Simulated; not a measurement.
{"formula": "CaZnGe2O6", "space_group": "C2/c", "property": "point defect", "of": {"defect": "Li on Ca's site"}, "method": {"name": "HSE06 supercell at one k-point, with the atoms held where r²SCAN left them after a search in PBEsol, and corrected for its size", "program": "VASP 6.6.1, with our DFT code for the band gap and the permittivities, and pydefect 0.10.1 for the correction", "known_error": "Only two deep acceptors' levels were checked, which were 0.06 and 0.13 eV deeper than measured; it binds localised holes less deeply than our study in r²SCAN, by up to 2 eV in the widest gaps."}, "notes": ["Charges from +1 to −1 were calculated, in a supercell of 80 atoms whose images lie 10.2 Å apart. There, at one mean-value k-point, away from Γ, VASP relaxed eight defect structures with PBEsol, and then, with r²SCAN, the best at each charge that the defect held. A relaxation stops, often at its first step in the second functional, once it is predicted to gain under 4 meV more in the first or 8 meV in the second, and that gain is counted. One that runs out of steps may have up to 50 meV left. The size correction (after Kumagai and Oba) uses a static permittivity of 9.9 to 10.4 by axis.", "Only the nearest neighbours are listed, so longer bonds may be left out.", "The remaining notes are on the crystal's structure and ground state.", "The gap in r²SCAN is typically 20 to 30% too narrow, by our tests."], "caution": "Some of these results are doubtful; see the notes after them.", "structure": {"cell": {"a": 10.173, "b": 8.958, "c": 5.434, "beta": 105.26}, "sites": [["Ca", "4e", 0, 0.1956, 0.25], ["Zn", "4e", 0, 0.5916, 0.25], ["Ge", "8f", 0.2157, 0.0986, 0.7732], ["O", "8f", 0.1085, 0.4076, 0.1343], ["O", "8f", 0.1372, 0.2631, 0.6564], ["O", "8f", 0.1413, 0.0294, 0.0153]], "relaxed_in": "r²SCAN", "starting_structure": "a measured one from the Crystallography Open Database"}, "values": {"host_band_gap_eV": 4.5, "stable_charges": [0, -1], "further_charges_may_be_stable": true, "transition_levels": [{"charges": "0/-1", "above_valence_band_eV": 0.61, "below_conduction_band_eV": 3.89}]}, "ground_state": {"method": "r²SCAN", "program": "our DFT code", "energy_above_hull_meV_per_atom": 10, "magnetic_order": "none"}, "notes_on_the_results": {"notes": ["VASP then ran HSE06 on two of the defect's structures and on the perfect cell, with the atoms held. Those are the states that were stable in r²SCAN or might become so, and the hybrid hasn't tested any other charge. The valence-band top is the perfect cell's highest level, moved by r²SCAN's step from its k-point to the true top, and the gap of 4.5 eV is HSE06's by our DFT code.", "As the Fermi level rises through the gap, the defect's charge goes from 0 to −1. (0/−1) lies 0.61 eV above the valence-band top and 3.89 eV below the conduction-band bottom. No positive state was found to be stable in the gap (but no starting structure put a second hole into the first one's distortion).", "Counting from the valence-band top, the study from r²SCAN's energies, in the same gap, has (0/−1) at 0.99 eV. That study's energy at a charge of 0 isn't plain r²SCAN's, whose self-interaction tends to spread a carrier. The trapped hole's energy is taken from its orbital, as calculated in the same structure without that carrier.", "At a charge of −1, it has 4 O at 1.95 to 2.19 Å, where Ca had 8 O at 2.36 to 2.67 Å (of which 4 O are now 3.08 to 3.33 Å away), and lies 0.6 Å off the site. At a charge of 0, with one unpaired electron and 75% of the atoms' spin on one O, it has 4 O at 1.94 to 2.36 Å, where Ca had 8 O at 2.36 to 2.67 Å (of which 4 O are now 3.05 to 3.44 Å away), and lies 0.6 Å off the site.", "With self-interaction taken out, the study in r²SCAN traps a hole 0.99 eV from the valence-band top, at a charge of 0. Methods can differ by half an eV or more on such a carrier, even on one structure.", "HSE06 often makes so wide a gap too narrow, by a few tenths of an eV or, in the widest, by over 2 eV, so levels may lie further from one edge or both than is given, and one just inside the true gap may be missed."]}, "run_times": {"this_property": ["Our DFT code, r²SCAN single point (20 atoms, 45 k-points): 20 s on 4 vCPUs (Intel Xeon Platinum 8488C).", "Our DFT code, HSE06 single point with band energies (20 atoms, 30 k-points, bands at 1 k-point): 74 s on 16 vCPUs (Intel Xeon).", "Our DFT code, r²SCAN single point with band energies (20 atoms, 90 k-points, bands at 4 k-points): 11 s on 4 vCPUs (AMD EPYC).", "Our DFT code, r²SCAN DFPT Γ-point phonons, permittivity and Born charges with their ground state (20 atoms, 45 k-points, further k-points of its own for the field's response): 44 s on 16 vCPUs (AMD EPYC).", "pydefect, finite-size charge corrections, 17 runs: 1 to 3 s each on 4 vCPUs (AMD EPYC), summing to 42 s.", "Its runs, timed or not, include those on the perfect crystal, and the semilocal search for the defect's structures."]}}